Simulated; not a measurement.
{"formula": "K2NaAlBi2", "space_group": "Ibam", "property": "band gap", "method": {"name": "HSE06, without phonons or spin–orbit coupling, but for the values that name the coupling", "program": "dft", "known_error": "In our tests on 56 compounds of Tl, Pb or Bi, HSE06 without spin–orbit coupling missed the measured gap by 0.5 eV on average, and was usually too wide."}, "notes": ["The change that spin–orbit coupling makes to the gap is from HSE06 made self-consistent with it.", "The gap with the coupling is the one to compare with measurement.", "In our tests on 16 gaps under 4 eV, HSE06 with the coupling was 0.2 eV narrower than measured on average, and it can be 1 eV narrower in an ionic crystal.", "The remaining notes are on the crystal's structure and ground state.", "The ground state's two gaps alone don't show whether spin–orbit coupling has inverted the bands."], "caution": "Some of these results are doubtful; see the notes after them.", "values": {"band_gap_eV": 1.1, "gap_type": "direct", "valence_top_at": "Γ", "conduction_bottom_at": "Γ", "least_direct_gap_eV": 1.1, "band_gap_with_spin_orbit_eV": 0.52, "least_direct_gap_with_spin_orbit_eV": 0.52}, "structure": {"cell": {"a": 7.134, "b": 16.021, "c": 7.059}, "sites": [["K", "8j", 0.2341, 0.1699, 0], ["Na", "4a", 0, 0, 0.25], ["Al", "4b", 0.5, 0, 0.25], ["Bi", "8j", 0.2089, 0.3978, 0]], "relaxed_in": "r²SCAN+rVV10", "starting_structure": "a calculated one from the Open Quantum Materials Database"}, "ground_state": {"method": "r²SCAN+rVV10", "program": "dft", "energy_above_hull_meV_per_atom": 0, "band_gap_eV": 1.01, "band_gap_with_spin_orbit_eV": 0.5, "magnetic_order": "none"}, "notes_on_the_results": {"notes": ["In so narrow a gap the coupling may have inverted the bands, which this calculation doesn't check."]}, "run_times": {"this_property": ["HSE06 single point with band energies, 3 runs (12 atoms): from 17 s (9 k-points, bands at 7 k-points) to 55 s (48 k-points, bands at 4 k-points) on 16 vCPUs (Intel Xeon), summing to 1.8 min.", "HSE06+SOC single point (12 atoms, 3×3×3 k-mesh): 2.0 min on 16 vCPUs (Intel Xeon).", "Together these used 61 vCPU-minutes."]}}